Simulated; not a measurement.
{"formula": "Cs3Sn2GeBr9", "space_group": "P-3m1", "property": "spin–orbit splittings at the band edges", "method": {"name": "r²SCAN with spin–orbit coupling", "program": "dft", "known_error": "In our tests on 11 semiconductors with no atom heavier than tellurium, r²SCAN's split-off energies were typically 5% under the measured ones (in Carrier and Wei, arXiv:cond-mat/0403409), while its gaps are usually too narrow, and its spin splittings have had only one test against measurement (Sakano et al., arXiv:1205.3005)."}, "notes": ["The bands, and so the gap, were made self-consistent with spin–orbit coupling, with no atom moved.", "The crystal has an inversion, which with time reversal keeps every level twofold, so no band's spins are split.", "The remaining notes are on the crystal's structure and ground state.", "The ground state's two gaps alone don't show whether spin–orbit coupling has inverted the bands.", "With spin–orbit coupling a gap in r²SCAN+rVV10 is usually too narrow, unless the bands are inverted, so it needn't be nearer the real one than the gap without."], "caution": "The crystal's structure or ground state is in some doubt; see the notes after the results.", "values": {"r²SCAN_gap_without_the_coupling_eV": 0.5, "r²SCAN_gap_with_the_coupling_eV": 0.21, "valence_top_at": "A", "conduction_bottom_at": "A", "valence_spin_splitting_meV": 0, "valence_spin_splitting_coefficient_α_eV_Å": 0, "conduction_split_off_energy_eV": 0.41, "conduction_spin_splitting_meV": 0, "conduction_spin_splitting_coefficient_α_eV_Å": 0}, "structure": {"cell": {"a": 8.024, "c": 9.83}, "sites": [["Cs", "1a", 0, 0, 0], ["Cs", "2d", "1/3", "2/3", 0.3359], ["Sn", "2d", "1/3", "2/3", 0.8261], ["Ge", "1b", 0, 0, 0.5], ["Br", "3e", 0.5, 0, 0], ["Br", "6i", 0.1617, 0.8383, 0.6609]], "relaxed_in": "r²SCAN+rVV10", "starting_structure": "a calculated one from the Alexandria database"}, "ground_state": {"method": "r²SCAN+rVV10", "program": "dft", "energy_above_hull_meV_per_atom": 15, "magnetic_order": "none"}, "notes_on_the_results": {"notes": ["Without the coupling, the conduction edge at A has three levels within 8.5 meV. With it, the second pair of levels there lies 402 meV higher than the first, and the third 409 meV higher. That fits one threefold level which the crystal field has split, with a split-off energy of 405 meV, though the levels' orbitals weren't examined.", "Without the coupling, the valence edge isn't a threefold level that lies clear of the other bands, so it gets no split-off energy.", "The remaining notes are on the crystal's structure and ground state.", "In r²SCAN+rVV10, a gap as narrow as this crystal's is often half the real one, or less."]}, "run_times": {"this_property": ["r²SCAN single point, 2 runs (15 atoms): 12 s (18 k-points) and 23 s (100 k-points) on 4 vCPUs (Intel Xeon).", "r²SCAN single point with band energies (15 atoms, 4×4×4 k-mesh, bands at 38 k-points): 16 s on 16 vCPUs (Intel Xeon).", "r²SCAN single point with band energies (15 atoms, 4×4×4 k-mesh, bands at 3 k-points): 20 s on 4 vCPUs (Intel Xeon).", "r²SCAN+SOC single point with band energies (15 atoms, 36 k-points, with a search for the band edges over many further k-points): 19 s on 16 vCPUs (Intel Xeon).", "Together these used 13 vCPU-minutes."]}}